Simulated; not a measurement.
{"what": "One Ar atom of 50 eV hits a rearranged form of amorphous Si₃N₄ with NH₂ and NH, at 55° from the normal, as an ion from a plasma would", "aimed_at": "point 1 of an evenly scattered sequence, travelling at 198° from the x axis", "series": "Other records change one of the energy, the projectile, the angle, the aim and the surface.", "method": "Born–Oppenheimer dynamics on r²SCAN forces from plane-wave PAW DFT in VASP, at a cutoff of 400 eV, with the PAW files Si_GW, N_GW_new, H_GW and Ar_GW, the Γ point, Gaussian smearing of 0.08 eV and no dipole correction. Our script moved the atoms by velocity Verlet, with a varying time step. The slab was relaxed in r²SCAN, to forces of 0.04 eV/Å, and starts at rest, with no thermal or zero-point motion. The Ar arrives as a neutral atom with 50 eV far from the surface, and stands for an ion that has been neutralised on its way in. The atoms at the slab's back are on weak springs, with friction and a mass of at least 16 daltons, so that they take up the shock as a deep solid would. Atoms over 6.1 Å to the side of the first contact have a weaker friction, which takes up what would have spread sideways, unless the projectile has touched them or they're off their sites. Spin-polarised states are tried as atoms come loose. They're also tried every 70 steps while a bond is broken. From 99 fs on, up to 32 more trials come every four steps while a recoil of B, C, N, O, S, Se, Mo or W that has been torn from its bonds has no moment, or has come back with a high spin (when a lower one is tried), and up to 20 of them every ten steps while a bond is broken and there's no spin. A torn recoil counts as loose. If a trial's state is lower, and the atom or group that gains the moment is loose, that gets the difference back as motion, having been pulled back by too high a state. Otherwise the difference is lost. Whatever comes clear of the slab is taken out of the cell, and its energy is corrected for the rest of its way by calculating it and the slab apart. The run ends 60 fs after the last atom had 1 eV or was on its way out, or at a limit of time or steps. It goes on for up to 510 fs after the hardest collision while a halogen, or a projectile heavier than He, is driven in and most of the energy is potential, since it may then rebound. This one first stopped at 280 fs, and was continued in case a displaced atom had been slow only at its turning point. If a bond has changed, an atom other than H is over 2 Å from its place, or the slab has gained or lost an atom, it's then relaxed with its back held, which is a sudden quench.", "surface": "The slab was cut from a glass that learned NEP potentials quenched from the melt, and that r²SCAN+rVV10 relaxed to zero stress. Its lower part is held, and the cut bonds there are capped with H. The learned PET-MAD-S 1.6 annealed both the glass and the slab's top, and r²SCAN+rVV10 then chose among several forms. This is one patch of 1.2 nm² of one glass, whose sites differ from each other and from other patches'. Its top has tetrahedra that share an edge, which may be unusually reactive. All that, and any count in its name, describes the surface as it was first made. A further search with nothing added, on learned potentials and then in DFT, found a rearranged form, which is the start here. Its energy against the first, in eV a cell, is -0.89 in r²SCAN+rVV10, -1.07 in RPBE and -0.80 in rev-vdW-DF2. Back bonds broken: 3 Si–N. New ones: 2 Si–N. It has 2 more NH and 1 fewer NH₂. Pairs of tetrahedra that share an edge, which may be unusually reactive: 6, against 5 at first. A real surface needn't have this form. For this impact it was repeated sideways, to 2 times the area. The cell is Si₆₂N₉₂H₅₆, over 233 Å², and 10.2 Å thick. Here only 54 atoms count as its back, and the rest are free.", "known_errors": "This is one trajectory, and no yield or mean. The first collision changes smoothly with the aim and the energy, but what leaves and what damage stays can change wholly with a shift of a few tenths of an Å, as a real surface's vibrations would bring. The surface is undamaged, where one under a plasma is soon disordered. The electrons stay in their ground state, so an ion's neutralisation energy and any heating of the electrons are left out. Along the part of its path that lies no more than 1 Å outside the slab, Lindhard and Scharff's formula puts the projectile's loss to them at 3.7 eV (7% of its energy), which is only a rough guide for so slow an atom, and ignores the slab's gap, which should lessen it. The usual cells' sizes and frictions were tested with the learned potential NEP89 and a ZBL repulsion, on 780 impacts of Ar at 25 to 75 eV on 13 surfaces, against cells of about 800 to 1,500 atoms, which for the amorphous ones were wider but no deeper. The projectile's fate was the same in 97%, and the energy that it kept differed by a mean 0.4% of the impact's. Where either cell lost an atom off its top, both lost as many in about 70%. The counts of broken bonds differed by 28% of their mean. This sort of impact hasn't been checked against measurements.", "doubts": ["Some of these results are doubtful; see the notes after them."], "depths": "Depths count down from the host's top, which is the highest atom of its own elements in the slab at rest, outside any loose molecule, and are negative above that. Bonds are judged by distance.", "first_atoms_near_the_line_of_flight_in_r²SCAN": [{"atom": "H", "depth_Å": 0.88, "off_the_line_by_Å": 0.53, "bonded_to": "1 N", "its_shortest_bond_Å": 1.02, "Bader_charge_e": 0.46}, {"atom": "N", "depth_Å": 1.43, "off_the_line_by_Å": 0.64, "bonded_to": "1 Si and 2 H", "its_shortest_bond_Å": 1.02, "Bader_charge_e": -1.68}, {"atom": "H", "depth_Å": 1.33, "off_the_line_by_Å": 1.45, "bonded_to": "1 N", "its_shortest_bond_Å": 1.02, "Bader_charge_e": 0.46}, {"atom": "H", "depth_Å": 0.24, "off_the_line_by_Å": 1.85, "bonded_to": "1 N", "its_shortest_bond_Å": 1.02, "Bader_charge_e": 0.48}], "outcome_in_r²SCAN": "The Ar is reflected, and keeps 4.85 eV (9.7% of its energy). Knocked off the top: H₂ and NH. Once relaxed, atoms of the slab that have moved by over 1 Å: 1 N and 5 H (the deepest began 3.1 Å beneath the host's top). The furthest move is 3.97 Å. Bonds between its remaining atoms that are broken: 1 Si–N. New ones: 1 N–N (1.45 Å).", "the_trajectory_in_r²SCAN": {"fs": 455, "steps": 400, "the_projectile's_greatest_depth_Å": 1.11, "its_closest_approaches_Å": {"H": 1.28, "N": 1.67, "Si": 2.47}, "falls_to_a_lower_electronic_state": ["0.13 eV at 47 fs"], "what_came_clear": [{"what": "H₂", "through": "the top", "clear_after_fs": 162, "from_depths_Å": [3.1, 0.9], "kinetic_energy_far_away_eV": 0.77, "degrees_from_the_normal": 25, "cost_of_the_rest_of_its_way_when_taken_out_eV": 0.0, "kinetic_energy_of_spinning_and_vibrating_then_eV": 0.46}, {"what": "Ar", "through": "the top", "clear_after_fs": 168, "kinetic_energy_far_away_eV": 4.85, "degrees_from_the_normal": 67, "turned_by_degrees": 58, "cost_of_the_rest_of_its_way_when_taken_out_eV": 0.03}, {"what": "NH", "through": "the top", "clear_after_fs": 220, "from_depths_Å": [1.4, 1.3], "kinetic_energy_far_away_eV": 0.1, "degrees_from_the_normal": 17, "cost_of_the_rest_of_its_way_when_taken_out_eV": 0.06, "kinetic_energy_of_spinning_and_vibrating_then_eV": 0.23}], "greatest_kinetic_energy_of_one_of_the_slab's_atoms_eV": {"Si": {"in_the_trajectory": 2.04, "from_a_head-on_collision_of_two_free_atoms": 48.48}, "N": {"in_the_trajectory": 10.86, "from_a_head-on_collision_of_two_free_atoms": 38.44}, "H": {"in_the_trajectory": 3.19, "from_a_head-on_collision_of_two_free_atoms": 4.8}}, "where_the_energy_is_at_the_end_eV": {"the_motion_of_all_that_left": 6.41, "the_motion_of_all_that_stayed": 4.46, "potential_energy": 18.3, "taken_up_by_friction": 21.25, "lost_in_changes_of_electronic_state": 0.13, "lost_by_the_total's_error": -0.56}, "some_steps": {"columns": ["fs", "the projectile's depth, Å", "its kinetic energy, eV", "its nearest atom, Å", "the slab's kinetic energy, eV", "the potential energy, eV"], "rows": [[0.8, -1.21, 50.01, "H 2.96", 0.0, -0.01], [5.0, -0.84, 49.96, "H 2.32", 0.0, 0.03], [9.2, -0.46, 49.25, "H 1.73", 0.02, 0.72], [13.5, -0.1, 44.39, "H 1.30", 0.73, 4.87], [17.6, 0.2, 34.29, "H 1.58", 6.08, 9.62], [18.1, 0.24, 33.06, "H 1.68", 6.55, 10.38], [23.6, 0.52, 25.02, "N 1.71", 11.89, 13.06], [29.5, 0.72, 20.31, "H 1.81", 15.39, 14.28], [51.7, 1.11, 8.63, "N 1.92", 15.94, 25.26], [87.3, 0.7, 5.76, "H 2.31", 11.55, 31.28], [125.0, -0.02, 4.76, "H 2.26", 14.53, 27.07], [162.9, -0.76, 4.88, "H 3.28", 12.15, 25.05], [202.9, null, null, null, 10.72, 23.46], [446.2, null, null, null, 4.6, 18.42]]}}, "the_hardest_collision": {"about": "The step with the greatest force on the projectile, before anything had left. Its potential energy counts from the slab at rest and the projectile far away, and is a single point in each method on r²SCAN's structures.", "fs": 17.6, "depth_Å": 0.2, "nearest_atom": "H", "distance_Å": 1.58, "r²SCAN_force_eV_per_Å": 22.8, "the_projectile's_kinetic_energy_eV": 34.29, "potential_energy_eV": {"r²SCAN": 9.62, "r²SCAN+rVV10": 9.49, "PBEsol": 8.97, "RPBE": 9.77}, "the_methods'_spread": "0.80 eV, which is 2% of the impact's energy"}, "afterwards": {"about": "The slab was relaxed in r²SCAN to forces of 0.06 eV/Å, which can leave a few tenths of an eV of strain. The lasting energy is that of this slab, and of each atom or group that was taken out, relaxed and at rest, over the untouched slab's and the free projectile's. The other methods' are single points on r²SCAN's structures. Each atom's places are those of its periodic image that began nearest the first contact, which needn't be the one that was pushed.", "lasting_energy_eV (negative is downhill)": {"r²SCAN": 12.97, "r²SCAN+rVV10": 13.07, "PBEsol": 12.86, "RPBE": 11.87}, "methods_on_its_sign": "they agree", "starting_places_with_no_like_atom_within_1_Å": "2 N and 8 H", "the_furthest_moves_of_over_1_Å": ["H from -7.47 -2.44 -1.13 to -10.49 -1.77 -3.62", "N from -8.14 -2.79 -1.81 to -11.12 -2.20 -2.95", "H from -8.73 -3.48 -1.36 to -10.90 -3.20 -2.92", "H from -4.82 -4.78 0.19 to -6.28 -4.29 -0.21", "H from 5.26 -3.31 -0.24 to 4.48 -4.68 -0.18", "H from -11.65 -2.07 -3.08 to -12.98 -1.67 -2.59"]}, "tests": [{"test": "The whole impact again in PBEsol, on the slab relaxed in that at the same lattice", "outcome": "The Ar is reflected, and keeps 4.78 eV (9.6% of its energy). Knocked off the top: H. Once relaxed, atoms of the slab that have moved by over 1 Å: 2 N and 10 H (the deepest began 3.1 Å beneath the host's top), of which 3 took a like atom's place (3 with no change of bonds, as when a group turns). The furthest move is 7.64 Å. Bonds between its remaining atoms that are broken: 3 Si–N and 1 N–H. New ones: 1 Si–N, 1 N–N and 1 N–H (1.03 to 1.76 Å).", "the_projectile's_greatest_depth_Å": 1.18, "the_fastest_recoil_eV": 10.91}, {"test": "The whole impact again in RPBE, on the slab relaxed in that at the same lattice", "outcome": "The Ar is reflected, and keeps 6.71 eV (13.4% of its energy). Nothing else leaves within 305 fs. No bond is left broken or new.", "the_projectile's_greatest_depth_Å": 1.11, "the_fastest_recoil_eV": 10.55}], "starting_structure": {"about": "36 atoms at and beneath the first contact, relaxed in r²SCAN. All places are in Cartesian Å, with x and y from the aim, and z from the host's top. The line of flight crosses x = y = 0 at z = 2.73.", "cell": [[-10.136, 10.854, 0.0], [-11.321, -10.854, 0.0], [0.0, 0.0, 24.2]], "r²SCAN_gap_on_these_k-points_eV": 4.22, "atoms": ["H -4.82 -4.78 0.19", "H -5.47 -3.31 -0.24", "N -5.39 -4.29 -0.50", "H -4.94 1.88 -0.78", "H -4.10 -1.17 -0.88", "H 0.13 2.11 -1.05", "H -7.47 -2.44 -1.13", "H -5.41 -0.27 -1.33", "N 1.08 2.17 -1.40", "N -4.95 -1.18 -1.43", "N -5.15 2.61 -1.45", "Si -4.92 -4.61 -2.12", "H 2.24 -0.89 -2.41", "Si -4.00 3.30 -2.51", "N -1.04 3.28 -2.77", "N -3.98 -3.28 -2.81", "Si -6.14 2.42 -2.88", "Si -4.75 -1.75 -3.06", "H -0.92 -2.07 -3.08", "N -1.64 -4.79 -3.13", "N -3.11 1.97 -3.31", "N -5.76 0.96 -3.67", "N -6.37 -1.90 -3.72", "Si -2.58 -3.54 -3.79", "H -0.87 -4.95 -3.80", "Si -1.45 1.96 -3.83", "N -1.50 -2.26 -3.88", "Si -6.90 -0.27 -4.04", "N -3.81 -0.68 -4.13", "N -1.09 0.29 -4.20", "Si -4.18 1.04 -4.34", "Si -2.19 -0.91 -4.63", "Si 0.33 0.25 -5.21", "N -3.14 -3.72 -5.43", "N -3.78 1.86 -5.89", "N -2.30 -1.11 -6.35"]}, "notes_on_the_results": {"doubts": ["The run reached its limit of steps at 455 fs, so more might yet have happened."]}, "run_times": ["r²SCAN relaxation in VASP (210 atoms): 3,428 s on 32 vCPUs (Intel Xeon).", "single points of a free atom or molecule in VASP, in several spin states (r²SCAN), 3 runs (1 to 2 atoms): 32 to 94 s each on 16 vCPUs (AMD EPYC, Intel Xeon).", "a leg of a r²SCAN trajectory in VASP, 18 runs (211 atoms): 1,098 to 10,731 s each on 32 vCPUs (AMD EPYC, Intel Xeon).", "r²SCAN relaxation in VASP, after an impact, 2 runs (206 atoms): 4,239 to 4,272 s each on 32 vCPUs (Intel Xeon).", "single points in VASP (r²SCAN, r²SCAN+rVV10, PBEsol, RPBE), 3 runs (206 to 211 atoms): 425 to 706 s each on 32 vCPUs (AMD EPYC, Intel Xeon).", "single points of a free atom or molecule in VASP, in several spin states (r²SCAN, r²SCAN+rVV10, PBEsol, RPBE), 3 runs (1 to 2 atoms): 54 to 117 s each on 16 vCPUs (AMD EPYC, Intel Xeon).", "r²SCAN relaxation in VASP, after an impact, 2 runs (2 atoms): 60 to 74 s each on 4 vCPUs (Intel Xeon).", "r²SCAN single point in VASP, with Bader's charges by critic2 (210 atoms): 296 s on 32 vCPUs (AMD EPYC).", "PBEsol relaxation in VASP (210 atoms): 1,469 s on 32 vCPUs (AMD EPYC).", "single points of a free atom or molecule in VASP, in several spin states (PBEsol), 2 runs (1 atoms): 13 to 28 s each on 16 vCPUs (AMD EPYC).", "a leg of a PBEsol trajectory in VASP, 8 runs (211 atoms): 698 to 27,117 s each on 32 vCPUs (AMD EPYC, Intel Xeon).", "PBEsol relaxation in VASP, after an impact, 2 runs (209 atoms): 3,431 to 10,245 s each on 32 vCPUs (Intel Xeon).", "RPBE relaxation in VASP (210 atoms): 2,313 s on 32 vCPUs (Intel Xeon).", "single points of a free atom or molecule in VASP, in several spin states (RPBE) (1 atoms): 24 s on 16 vCPUs (AMD EPYC).", "a leg of a RPBE trajectory in VASP, 4 runs (211 atoms): 2,989 to 7,319 s each on 32 vCPUs (AMD EPYC, Intel Xeon)."]}